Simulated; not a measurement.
{"formula": "MgZnTe2", "space_group": "Cm", "property": "spontaneous polarisation and its reversal", "method": {"name": "r²SCAN+rVV10, by the Berry phase along a path from a relaxed non-polar structure, at 0 K", "program": "The DFT code, with our own scripts for that structure, the path, the branch and the barrier", "known_error": "In our tests on 22 ferroelectric phases, the polarisation at 0 K was typically 28% from the one measured at finite temperature and usually too high, by half or more in all five with barriers under 5 meV per atom. At worst it was 6.6 times the measured one in SrBi₂Ta₂O₉ and 3.5 times in Sn₂P₂S₆, or 1.9 and 2.3 times other published values, which we took up only after seeing those misses. No measurement tests the barrier or the field."}, "notes": ["The polarisation is the change from the reference, a non-polar structure halfway to the reversed crystal, on the one branch that the Berry phase follows over 7 points of a path from there to the crystal, which are interpolated and not relaxed. It is the charge that this route carries, and one that moves other atoms, or turns whole molecules, can give another size or the opposite sign.", "The components add as vectors along the cell's oblique axes, and so aren't projections.", "The reference was relaxed with its symmetry held, and is given with its own axes, origin and order of sites.", "The shifts of the crystal's sites run from the reference to the crystal, and are measured from the mean of the Te atoms.", "The ideal field comes from the path's steepest slope of the energy against the polarisation, with the whole crystal turning over at once. Real crystals switch at far lower fields, by moving the walls between domains, if they don't break down first.", "Of three far references that were found, DFT was given only the one that a learned potential, PET-OMat, chose after relaxing each itself. No value here is the potential's.", "References were sought only in the crystal's primitive cell. An antipolar order that needs a larger cell wasn't tried, and could lie far lower, even below the crystal.", "The values leave out spin–orbit coupling.", "The remaining notes are on the crystal's structure and ground state.", "The gap in r²SCAN+rVV10 is typically 20 to 30% too narrow, by our tests.", "With spin–orbit coupling a gap in r²SCAN+rVV10 is usually too narrow, so it needn't be nearer the real one than the gap without."], "caution": "Some of these results are doubtful; see the notes after them.", "values": {"spontaneous_polarisation_μC_per_cm2": 47.2, "switching_barrier_upper_bound_meV_per_atom": 206, "polar_well_depth_upper_bound_meV_per_atom": 74.4, "ideal_switching_field_upper_bound_MV_per_cm": 70.8, "its_components_along_the_axes_μC_per_cm2": {"a": -53.2, "c": -24.8}, "quanta_between_branches_μC_per_cm2": {"a": 107, "c": 50.1}, "shifts_along_the_polarisation_Å": {"Mg1": 1.58, "Mg2": 0.24, "Zn1": 1.89, "Zn2": -0.05, "Te1": 0.07, "Te2": 0.02, "Te3": -0.2, "Te4": 0.11}, "reference_band_gap_eV": 1.57, "reference_energy_above_the_crystal_meV_per_atom": 74.4, "reference_structure": {"space_group": "C2/m", "cell": {"a": 16.208, "b": 4.422, "c": 7.768, "beta": 118.61}, "sites": [["Mg", "4i", 0.0757, 0, 0.4087], ["Zn", "4i", 0.4388, 0, 0.1065], ["Te", "4i", 0.1268, 0, 0.8063], ["Te", "4i", 0.3675, 0, 0.7187]]}}, "structure": {"cell": {"a": 16.352, "b": 4.411, "c": 7.682, "beta": 117.47}, "sites": [["Mg", "2a", 0, 0, 0], ["Mg", "2a", 0.2435, 0, 0.9087], ["Zn", "2a", 0.4933, 0, 0.4899], ["Zn", "2a", 0.7493, 0, 0.4176], ["Te", "2a", 0.0528, 0, 0.7055], ["Te", "2a", 0.3096, 0, 0.3157], ["Te", "2a", 0.5658, 0, 0.2431], ["Te", "2a", 0.8096, 0, 0.8002]], "relaxed_in": "r²SCAN+rVV10", "starting_structure": "a calculated one from the Alexandria database"}, "ground_state": {"method": "r²SCAN+rVV10", "program": "dft", "energy_above_hull_meV_per_atom": 23, "magnetic_order": "none"}, "notes_on_the_results": {"notes": ["Those differ slightly, which adds to the error of any difference between the runs, and can by itself fail a check.", "The path has a hump, 45% of the way from the crystal to the reference. It may be far smaller or absent on a better path, and another route could be easier. Without the hump, the barrier would be the reference's own height.", "The path has a gap at every point that was calculated.", "The search went on to far references, which take a large shear, or a shift of over 1.2 Å for some atom or 0.56 Å as a root mean square. Their paths' values are printed only for comparison, since a real crystal may well not switch by so long a route.", "A far one, in space group C2/m, lies 181 meV per atom above the crystal. It gives no firm polarisation, since it has no gap, or one under 0.15 eV, in r²SCAN+rVV10 (whose gaps are usually too narrow). Followed across the little gap that is left, its path gives a polarisation of 47.2 μC/cm² along [−1 0 −0.99] and a barrier of at most 212 meV per atom, which are too unsure to be given as values.", "The remaining notes are on the crystal's structure and ground state.", "Another structure of this formula, one from Alexandria in space group I-42d, lies 7 meV per atom below the crystal."]}, "run_times": {"this_property": ["r²SCAN+rVV10 relaxation, 4 runs (8 atoms): from 12 s (160 k-points, 5 steps) to 16 s (45 k-points, 14 steps) on 16 vCPUs (AMD EPYC), summing to 58 s.", "r²SCAN+rVV10 single point with band energies, 2 runs: 7 s (8 atoms, 45 k-points, bands at 92 k-points) and 8 s (4 atoms, 256 k-points, bands at 652 k-points) on 16 vCPUs (AMD EPYC).", "r²SCAN+rVV10 single point with band energies, 3 runs: from 7 s (4 atoms, 256 k-points, bands at 30 k-points) to 9 s (4 atoms, 256 k-points, bands at 61 k-points) on 4 vCPUs, summing to 24 s.", "r²SCAN+rVV10 single point with Berry-phase polarisation, 7 runs (8 atoms, 196 k-points): 22 to 40 s each on 4 vCPUs, summing to 3.6 min.", "r²SCAN+rVV10 single point with Berry-phase polarisation, 7 runs (8 atoms, 196 k-points): 10 to 15 s each on 16 vCPUs (AMD EPYC), summing to 84 s.", "The learned potential PET-OMat, screening of polarisation-switching paths (8 atoms, 3 paths): 14 s on 4 vCPUs (Intel Xeon).", "r²SCAN+rVV10 single point (8 atoms, 200 k-points): 7 s on 16 vCPUs (AMD EPYC).", "r²SCAN+rVV10 single point (4 atoms, 405 k-points): 21 s on 4 vCPUs (Intel Xeon).", "r²SCAN+rVV10 single point with Berry-phase polarisation, 3 runs (8 atoms, 196 k-points): 34 to 39 s each on 16 vCPUs (AMD EPYC), summing to 1.9 min.", "Together these used 92 vCPU-minutes."]}}